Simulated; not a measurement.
{"formula": "Y12Ru3In2", "space_group": "I4/mmm", "property": "magnetic moments under pressure", "method": {"name": "r²SCAN, from cells of slightly less and more volume with the shape and atoms relaxed, at 0 K", "program": "dft", "known_error": "In our tests of r²SCAN on three strongly magnetic metals, the net moment's fall with pressure was within 12% of the measured one in two of them, but three times too small in YFe₂, and in 29 crystals whose d ln m/d ln V was 1 or more, another meta-GGA found no magnetic order in half, and typically differed by a factor of two in the rest."}, "caution": "The crystal's structure or ground state is in some doubt; see the notes after the results.", "values": {"log_moment_slope_with_log_volume": 4.71, "hydrostatic_bulk_modulus_GPa": 55.5}, "structure": {"cell": {"a": 9.742, "c": 9.854}, "sites": [["Y", "8h", 0.318, 0.318, 0], ["Y", "16n", 0, 0.2423, 0.1842], ["Ru", "2a", 0, 0, 0], ["Ru", "4e", 0, 0, 0.3446], ["In", "4c", 0, 0.5, 0]], "relaxed_in": "r²SCAN", "starting_structure": "a guess, made by putting other elements into another crystal's structure, and relaxing or resizing it with learned potentials"}, "ground_state": {"method": "r²SCAN", "program": "dft", "energy_above_hull_meV_per_atom": 8, "magnetic_order": "ferromagnetic", "kind_of_order_is_decided_in_this_method": false}, "notes_on_the_results": {"notes": ["With 2% less and more volume (steps of 0.02 in ln V), and the shape and atoms relaxed, in the same magnetic order, the pressure changes by +1.16 and −1.06 GPa, which is a bulk modulus of 55.5 GPa. Each 1% of volume changes a by 0.38% and c by 0.25%.", "The integral of the spin density's size, which is 0.11 μB per atom, changes by −9.94% when squeezed and by +8.92% when stretched, so d ln m/d ln V is 4.71. The net moment changes by −0.118 and +0.101 μB per formula unit.", "The remaining notes are on the crystal's structure and ground state.", "The magnetic order is undecided, since the lowest states are too close to rank with confidence. DFT often gives a metal weak moments that the real one lacks, so this one's may not be real."]}, "run_times": {"this_property": ["r²SCAN relaxation in a fixed cell, 5 runs (17 atoms, 192 k-points, spin-polarised): from 35 s (1 step) to 94 s (4 steps) on 16 vCPUs, summing to 4.4 min."]}}